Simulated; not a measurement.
{"formula": "La3Pd7Sb4", "space_group": "C2/m", "property": "Bader charges", "method": {"name": "r²SCAN, with Bader's analysis of the density", "program": "our DFT code", "known_error": "In our tests on over 100 crystals, our DFT code's and VASP's mean charges of an element differed by 0.01 e in the median, and by about 0.3 e at most, in perchlorates, where our DFT code's match a calculation with all the electrons."}, "notes": ["Sites are numbered by element in the order of the structure's list, and are given only where an element's atoms differ by 0.05 e or more.", "A Bader charge is not an oxidation state: in a salt it's usually smaller, and in an alloy it also counts how the atoms share the space.", "Our own script averages the atoms' charges, and gives any maximum of the density on a bond between two like atoms of a non-metal or metalloid to those atoms.", "Electrons between the atoms, as in an electride, count as an atom's unless the density has a maximum there.", "The values leave out spin–orbit coupling."], "values": {"mean_charges_e": {"La": 1.59, "Pd": -0.55, "Sb": -0.24}, "charges_of_unlike_sites_e": {"Pd1": -0.55, "Pd2": -0.56, "Pd3": -0.6, "Pd4": -0.48, "Sb1": -0.13, "Sb2": -0.35}, "mean_basin_volumes_Å3": {"La": 21.5, "Pd": 20.0, "Sb": 24.0}}, "structure": {"cell": {"a": 16.517, "b": 4.494, "c": 10.076, "beta": 126.52}, "sites": [["La", "2a", 0, 0, 0], ["La", "4i", 0.3259, 0, 0.315], ["Pd", "2c", 0, 0, 0.5], ["Pd", "4i", 0.1323, 0, 0.8642], ["Pd", "4i", 0.3124, 0, 0.6725], ["Pd", "4i", 0.4995, 0, 0.2847], ["Sb", "4i", 0.1165, 0, 0.393], ["Sb", "4i", 0.3315, 0, 0.958]], "relaxed_in": "r²SCAN", "starting_structure": "a calculated one from the Alexandria database"}, "ground_state": {"method": "r²SCAN", "program": "our DFT code", "energy_above_hull_meV_per_atom": 13, "magnetic_order": "none"}, "run_times": {"this_property": ["Our DFT code, r²SCAN single point with Bader charges (14 atoms, 288 k-points): 62 s on 16 vCPUs (Intel Xeon)."]}}